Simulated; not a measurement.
{"formula": "Na4Sc3CrO8", "space_group": "R-3m", "property": "band gap", "method": {"name": "HSE06, without phonons or spin–orbit coupling", "program": "dft", "known_error": "In our tests on 44 magnetic insulators of 3d metals, HSE06 missed the measured gap, mostly an edge of absorption, by 0.7 eV on average, and was usually too wide."}, "notes": ["Excitations within a partly filled d shell can absorb light far below this gap.", "The remaining notes are on the crystal's structure and ground state.", "r²SCAN+U can choose the wrong magnetic order, or give one to a crystal that really has none."], "values": {"band_gap_eV": 4.83, "gap_type": null, "least_direct_gap_eV": null, "sizes_of_the_largest_moments_within_atomic_spheres_μB": {"Cr": 2.53}}, "structure": {"cell": {"a": 6.221, "c": 16.14}, "sites": [["Na", "3a", 0, 0, 0], ["Na", "9e", 0.5, 0, 0], ["Sc", "9d", 0.5, 0, 0.5], ["Cr", "3b", 0, 0, 0.5], ["O", "6c", 0, 0, 0.235], ["O", "18h", 0.1623, 0.8377, 0.5677]], "relaxed_in": "r²SCAN+U (U = 1 eV on Cr)", "starting_structure": "a calculated one from the Alexandria database"}, "ground_state": {"method": "r²SCAN+U", "program": "dft", "energy_above_hull_meV_per_atom": 18, "band_gap_eV": 3.34, "magnetic_order": "antiferromagnetic"}, "notes_on_the_results": {"notes": ["Whether the gap is direct is left open, since the calculated cell, of 32 atoms, is nearly 8 copies of a smaller one, whose bands it folds together."]}, "run_times": {"this_property": ["HSE06 single point with band energies (32 atoms, 18 k-points, bands at 7 k-points, spin-polarised): 2.7 min on 16 vCPUs (Intel Xeon)."]}}